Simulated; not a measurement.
{"formula": "K2TlBO3", "space_group": "Pmmn", "property": "band gap", "method": {"name": "HSE06, without phonons or spin–orbit coupling, but for the values that name the coupling", "program": "dft", "known_error": "In our tests on 56 compounds of Tl, Pb or Bi, HSE06 without spin–orbit coupling missed the measured gap by 0.5 eV on average, and was usually too wide."}, "notes": ["The change that spin–orbit coupling makes to the gap is from HSE06 made self-consistent with it.", "In our tests on 16 gaps under 4 eV, HSE06 with the coupling was 0.2 eV narrower than measured on average, and it can be 1 eV narrower in an ionic crystal.", "Coordinates of k are in the reciprocal axes of the conventional cell."], "structure": {"origin_choice": 2, "cell": {"a": 5.761, "b": 6.977, "c": 6.098}, "sites": [["K", "4e", 0.25, 0.5237, 0.1028], ["Tl", "2a", 0.25, 0.25, 0.5454], ["B", "2b", 0.25, 0.75, 0.6579], ["O", "2b", 0.25, 0.75, 0.4334], ["O", "4f", 0.5413, 0.25, 0.2244]], "relaxed_in": "r²SCAN", "starting_structure": "a calculated one from the Open Quantum Materials Database"}, "values": {"band_gap_eV": 3.49, "gap_type": "direct", "valence_top_at": "zone-boundary point k = (0.5, 0.5, 0)", "conduction_bottom_at": "zone-boundary point k = (0.5, 0.5, 0)", "least_direct_gap_eV": 3.49, "band_gap_with_spin_orbit_eV": 3.34, "least_direct_gap_with_spin_orbit_eV": 3.34}, "ground_state": {"method": "r²SCAN", "program": "dft", "energy_above_hull_meV_per_atom": 42, "band_gap_eV": 2.71, "band_gap_with_spin_orbit_eV": 2.55, "magnetic_order": "none"}, "run_times": {"this_property": ["HSE06 single point with band energies, 2 runs (14 atoms): 14 s (3×3×3 k-mesh, bands at 2 k-points) and 36 s (54 k-points, bands at 7 k-points) on 16 vCPUs (Intel Xeon).", "HSE06+SOC single point with band energies (14 atoms, 3×3×3 k-mesh, bands at 2 k-points): 93 s on 16 vCPUs (Intel Xeon).", "Together these used 38 vCPU-minutes."]}}